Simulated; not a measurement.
{"formula": "PrOs2", "space_group": "Fd-3m", "property": "Mössbauer parameters", "of": {"nucleus": "189Os"}, "method": {"name": "r²SCAN", "program": "our DFT code", "known_error": "These runs use's own PAW data, which differ from the ground state's."}, "notes": ["The parameters are for atoms at rest. Velocities are for the γ ray of 36.2 keV. The coupling is eQVzz, for the ground level's tabulated quadrupole moment Q of +860 mb (Stone, IAEA, INDC(NDS)-0833, 2021).", "The isomer shift is against a source of ¹⁸⁹Ir, from the density at the nucleus by a straight line that is fitted to the measured shifts of 5 sites. So few sites, none of them in an alloy, make the known error itself unsure, and three of them are complex ions, which we calculated in salts of our own choice. We haven't compared this nucleus's calculated couplings with measured ones. Any hyperfine field from the 4f moments of Pr is left out.", "Spin–orbit coupling is left out, which can move the gradients at and beside Os. In our tests it moved some heavy elements' by next to nothing, and Bi's in Bi₂Se₃ by over half.", "The remaining notes are on the crystal's structure and ground state.", "A real form can lie above another if it is made at high pressure or temperature. DFT can also misrank two forms, as r²SCAN puts rutile above anatase, and hcp Co above bcc.", "Pr is calculated as trivalent, with its 4f electrons held in the core, so their moment and levels are left out. Its PAW file is pslibrary's, regenerated with an added f projector that was set by agreement with VASP.", "The ground state's values with spin–orbit coupling are our DFT code's without it, plus the changes that VASP finds in r²SCAN, since our DFT code can't add it with our PAW files that hold 4f electrons in the core."], "caution": "The crystal's structure or ground state is in some doubt; see the notes after the results.", "structure": {"origin_choice": 2, "cell": {"a": 7.698}, "sites": [["Pr", "8a", 0.125, 0.125, 0.125], ["Os", "16d", 0.5, 0.5, 0.5]], "relaxed_in": "r²SCAN", "starting_structure": "a measured one from the Crystallography Open Database"}, "values": {"sites": {"Os": {"isomer_shift_mm_per_s": -1.44, "quadrupole_coupling_mm_per_s": -16.6, "Vzz_1e21_V_per_m2": -23.3, "asymmetry": 0, "Vzz_axis": "along ⟨111⟩"}}}, "ground_state": {"method": "r²SCAN", "program": "our DFT code", "energy_above_hull_meV_per_atom": 41, "magnetic_order_without_4f_moments": "none"}, "notes_on_the_results": {"notes": ["By Löwdin's projections in our DFT code, Os's d orbitals hold 6.96 electrons, and dxy + dx²−y² − (dxz + dyz)/2 − dz² is +0.25, with z along the axis of Vzz. These counts move charge from anions to cations, so they compare only between sites with like neighbours, and to about 0.03 electron. A positive imbalance makes Vzz more positive, but uneven p orbitals, which aren't counted, often outweigh it.", "The remaining notes are on the crystal's structure and ground state.", "Another structure of this formula, one from the Materials Project in space group P6_3/mmc, lies 32 meV per atom below the crystal."]}, "run_times": {"this_property": ["Our DFT code, r²SCAN single point with electric field gradients (6 atoms, 15×15×15 k-mesh): 18 s on 4 vCPUs (Intel Xeon).", "Our DFT code, r²SCAN single point with electric field gradients on a coarser k-mesh as a check (6 atoms, 12×12×12 k-mesh): 29 s on 4 vCPUs (Intel Xeon).", "Our DFT code, r²SCAN single point (6 atoms, 9×9×9 k-mesh): 7 s on 4 vCPUs (AMD EPYC).", "Together these used 3.6 vCPU-minutes."]}}